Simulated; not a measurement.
{"material": "amorphous Ge₃₆S₆₄", "family": "selector and phase-change alloys", "design": {"base": "S", "second": "Ge", "second_percent": 36, "third": null, "third_percent": 0, "fourth": null, "fourth_percent": 0}, "nominal_atomic_percent": {"Ge": 36.0, "S": 64.0}, "method": "A learned potential (a NEP) cooled 6 melts of about 100 atoms (starting temperature 1200 K) at 0.7 K/ps, under 0.3 GPa, and another, PET-MAD, annealed them. r²SCAN+rVV10 then relaxed each glass's atoms and volume at 0 K. The melts were cooled under a load, which was chosen to bring six trial glasses near their measured densities. So fast a quench leaves more disorder than a real glass has, and the composition may really crystallise or unmix. VASP then calculated the cells in r²SCAN+rVV10 at one k-point, without spin. A cell counts as relaxed if no force is over 0.15 eV/Å. A learned potential proposes how the ions follow a strain or a field, and directions in which it slides are pinned. That can leave one cell's modulus a fifth too high. The moduli are Voigt's averages, an upper bound. Neighbours are counted within 0.4 Å of the sum of their covalent radii but not across four-membered rings, and their means are over the atoms. The mean bond length averages each kind of bond's median. The formation energy is from the elements' crystals and molecules, whose runs had their own cutoff and k-meshes, with no correction. The electrons' responses are plain r²SCAN's. The spectrum is of independent electrons on a finer mesh, with the empty bands raised by HSE06's shift. Tauc's line is fitted where α is 100,000 to 400,000 per cm. The index is at 1550 nm, from that spectrum alone. The index leaves out the defects' absorption, below the Tauc gap or under 0.25 eV in r²SCAN. A nearly gapless cell's index can be a fifth from the others'.", "check_against_measurements": {"summary": "Against measurements on chalcogenide films and glasses, this method's mean error, and its root-mean-square error in a change, were: density 3% low and 4% (32 cases, and 1 with no value); Young's modulus 14% low and 20% (32 cases); index 7% high and 11% (18 cases); dielectric constant κ 4% high and 24% (8 cases, and 2 with no value); Tauc gap 22% low and 29% (27 cases). Over amorphous materials of all sorts, they were 1% high and 2% for 50 bond lengths, and 1% high and 13% for 53 coordination numbers. Between like materials the Tauc gap did no better than predicting no change. There were too few cases to judge dielectric constant κ. No formation energy or thermal conductivity was compared.", "properties": {"density": {"bar": "met", "least_change_taken_as_resolved": "10%"}, "Young's modulus": {"bar": "missed, with an error in a change of 20%, against a bar of 13% and 44% for predicting no change", "least_change_taken_as_resolved": "22%"}, "refractive index": {"bar": "missed, with an error in a change of 11%, against a bar of 3.5% and 22% for predicting no change", "least_change_taken_as_resolved": "13%"}, "mean bond length": {"bar": "missed, with an error in a change of 2.7% among films, against a bar of 2% and 22% for predicting no change", "least_change_taken_as_resolved": "4%"}, "mean coordination number": {"bar": "missed, with an error in a change of 13% (15% among films), against a bar of 10% and 69% for predicting no change", "least_change_taken_as_resolved": "17%"}}, "failed": {"Tauc gap, between like materials": "an error in a change of 29%, against a bar of 9% and 24% for predicting no change"}}, "remarks": ["Tauc's line is fitted to the cells' mean r²SCAN spectrum of independent electrons, raised by that much, where α is 100,000 to 400,000 cm⁻¹."], "density_g_per_cm3": {"mean": 2.876, "standard_error": 0.046, "cells": 6}, "youngs_modulus_gpa": {"mean": 19.978, "standard_error": 1.358, "cells": 6}, "refractive_index": {"mean": 2.19, "standard_error": 0.034, "cells": 4}, "static_dielectric_constant": {"mean": 7.244, "standard_error": 0.247, "cells": 4}, "tauc_gap_ev": {"mean": 2.372, "standard_error": 0.122, "cells": 4}, "mean_coordination": {"mean": 2.693, "standard_error": 0.004, "cells": 6}, "mean_bond_length_angstrom": {"mean": 2.244, "standard_error": 0.002, "cells": 6}, "formation_energy_ev_per_atom": {"mean": -0.277, "standard_error": 0.003, "cells": 6}, "reuss_lower_bound_on_youngs_modulus_gpa": 16.031, "neighbours": {"Ge": {"Ge": {"number": 0.111, "median_distance_angstrom": 2.538}, "S": {"number": 3.685, "median_distance_angstrom": 2.24}}, "S": {"Ge": {"number": 2.073, "median_distance_angstrom": 2.24}}}, "spectrum": {"note": "Near and below the gap it includes the defect states that so fast a quench leaves.", "photon_energy_ev": [1.4, 1.9, 2.4, 2.9, 3.4, 3.9, 4.4, 4.9, 5.4], "epsilon_2": [0.0, 0.149, 0.233, 0.735, 1.581, 2.679, 3.749, 4.443, 5.314]}, "notes_on_the_results": {"remarks": ["HSE06's highest filled and lowest empty levels at Γ, which may be a defect's, lie 1.99, 1.66, 1.94, 2.37 eV apart in the cells. It puts the six levels on each side of the gap 0.63 eV further apart, on average, than r²SCAN does.", "The cells' own indices are 2.248, 2.210, 2.210, 2.088, and those cells' mean density is 2.888 g/cm³."]}, "run_times": ["melt and quench on a learned NEP in LAMMPS, and an anneal on PET-MAD-S 1.6, 6 runs (100 atoms): 823 to 1,492 s each on 4 vCPUs (AMD EPYC).", "r²SCAN+rVV10 relaxation in VASP, 6 runs (100 atoms): 269 to 1,756 s each on 16 vCPUs (AMD EPYC).", "r²SCAN response to a field in VASP, 4 runs (100 atoms): 1,073 to 2,188 s each on 16 vCPUs (AMD EPYC).", "r²SCAN+rVV10 force constants in VASP, 4 runs (100 atoms): 443 to 595 s each on 16 vCPUs (AMD EPYC).", "r²SCAN+rVV10 elastic constants in VASP, 6 runs (100 atoms): 751 to 1,053 s each on 16 vCPUs (AMD EPYC).", "HSE06 levels in VASP, 4 runs (100 atoms): 135 to 181 s each on 16 vCPUs (AMD EPYC, Intel Xeon).", "r²SCAN optical spectrum in VASP, 4 runs (100 atoms): 428 to 821 s each on 16 vCPUs (AMD EPYC, Intel Xeon)."]}